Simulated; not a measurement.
{"formula": "Sc2Pd4Au3", "space_group": "C2/m", "property": "Bader charges", "method": {"name": "r²SCAN, with Bader's analysis of the density", "program": "our DFT code", "known_error": "In our tests on over 100 crystals, our DFT code's and VASP's mean charges of an element differed by 0.01 e in the median, and by about 0.3 e at most, in perchlorates, where our DFT code's match a calculation with all the electrons."}, "notes": ["Sites are numbered by element in the order of the structure's list, and are given only where an element's atoms differ by 0.05 e or more.", "A Bader charge is not an oxidation state: in a salt it's usually smaller, and in an alloy it also counts how the atoms share the space.", "Our own script averages the atoms' charges, and gives any maximum of the density on a bond between two like atoms of a non-metal or metalloid to those atoms.", "Electrons between the atoms, as in an electride, count as an atom's unless the density has a maximum there.", "The values leave out spin–orbit coupling."], "values": {"mean_charges_e": {"Sc": 1.69, "Pd": -0.42, "Au": -0.57}, "charges_of_unlike_sites_e": {"Pd1": -0.35, "Pd2": -0.49, "Au1": -0.65, "Au2": -0.53}, "mean_basin_volumes_Å3": {"Sc": 10.0, "Pd": 17.6, "Au": 19.7}}, "structure": {"cell": {"a": 8.964, "b": 4.089, "c": 8.528, "beta": 107.06}, "sites": [["Sc", "4i", 0.3306, 0, 0.7795], ["Pd", "4i", -0.0001, 0, 0.6719], ["Pd", "4i", 0.3335, 0, 0.1069], ["Au", "2a", 0, 0, 0], ["Au", "4i", 0.3364, 0, 0.4438]], "relaxed_in": "r²SCAN", "starting_structure": "a calculated one from the Alexandria database"}, "ground_state": {"method": "r²SCAN", "program": "our DFT code", "energy_above_hull_meV_per_atom": 44, "magnetic_order": "none"}, "run_times": {"this_property": ["Our DFT code, r²SCAN single point with Bader charges (9 atoms, 576 k-points): 13 s on 16 vCPUs (AMD EPYC)."]}}